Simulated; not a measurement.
{"formula": "BaPtAuSb2", "space_group": "P2_1/m", "property": "orbital make-up of the electronic states", "method": {"name": "r²SCAN+rVV10, with Löwdin's projections of the states", "program": "our DFT code", "known_error": "In our tests on 61 crystals, our DFT code and VASP agreed within 0.05 eV on a centre and 1 point on a share nine times in ten, but another choice of orbitals often changes a share by 10 to 60% of itself, and typically moves a centre by 0.1 eV, or by 0.3 for an early metal's d and 0.7 for a metal's p."}, "notes": ["Our DFT code projects the states on free atoms' orbitals, made orthogonal by Löwdin's method, and our own script averages over energy, so counts and shares are approximate.", "A shell's centre is the mean energy of the middle 80% of its filled states, over all its element's atoms, and its marks are the means around their 10% and 90% points. Its count includes its share of the bonds, so a formally empty shell has one too.", "Energies are from the Fermi level, and states are counted down to −12 eV, or −17 for Ba 5p, Sb 5s and Sb 5p. A shell may have gaps between its marks, so its centre is a mean and needn't be a level. Weight in a distant band can pull a mark far out, and the centre too.", "Densities of states are of both spins, and are converged to about 5%, except beside narrow peaks and in dips. Those at the Fermi level are averaged over about 0.1 eV, so beside a steep edge they take in its tail.", "The rest of the states lies in shells that aren't named, such as most elements' outer s, or in no orbital, as between the atoms. Most metals' empty p shells aren't projected on, so their neighbours' counts and shares take in part of that weight.", "The empty d shell of Ba is projected on for the shares, and not for the counts.", "The d shell of Ba is wide enough to take in part of the neighbours' states, so its weight at the Fermi level can be too high."], "values": {"filled_shells": {"Ba 5p": {"electrons_per_atom": 6.0, "centre_eV": -13.58, "lower_mark_eV": -13.8, "upper_mark_eV": -12.7}, "Pt 5d": {"electrons_per_atom": 9.1, "centre_eV": -3.67, "lower_mark_eV": -5.3, "upper_mark_eV": -1.9}, "Au 5d": {"electrons_per_atom": 9.7, "centre_eV": -4.62, "lower_mark_eV": -5.6, "upper_mark_eV": -3.1}, "Sb 5s": {"electrons_per_atom": 1.7, "centre_eV": -9.59, "lower_mark_eV": -11.4, "upper_mark_eV": -3.0}, "Sb 5p": {"electrons_per_atom": 3.8, "centre_eV": -3.42, "lower_mark_eV": -6.4, "upper_mark_eV": -0.7}}, "states_at_the_fermi_level_per_eV_per_atom": 0.31, "mean_states_per_eV_per_atom_in_ranges_from_the_fermi_level": {"−1.5 to 0 eV": 0.49, "−0.3 to 0 eV": 0.38, "0 to 0.3 eV": 0.26, "0 to 1.5 eV": 0.27}, "shares_at_the_fermi_level_percent": {"Sb 5p": 48, "Pt 5d": 16, "Ba 5d": 15, "Au 5d": 6, "Sb 5s": 4, "the rest": 11}, "states_at_the_fermi_level_per_eV_per_atom_of_its_element": {"Ba 5d": 0.22, "Pt 5d": 0.24, "Au 5d": 0.095, "Sb 5s": 0.033, "Sb 5p": 0.37}}, "structure": {"cell": {"a": 4.83, "b": 4.82, "c": 10.712, "beta": 90.67}, "sites": [["Ba", "2e", 0.2448, 0.25, 0.2477], ["Pt", "2e", 0.2518, 0.25, 0.614], ["Au", "2e", 0.7778, 0.25, 0.0001], ["Sb", "2e", 0.2728, 0.25, 0.8622], ["Sb", "2e", 0.7493, 0.25, 0.5001]], "relaxed_in": "r²SCAN+rVV10", "starting_structure": "a calculated one, made by putting other elements into a structure from the Materials Project or the Crystallography Open Database and relaxing it with the learned potential PET-OMat"}, "ground_state": {"method": "r²SCAN+rVV10", "program": "our DFT code", "energy_above_hull_meV_per_atom": 4, "magnetic_order": "none"}, "notes_on_the_results": {"notes": ["Within 1.5 eV of the Fermi level the density of states, per eV and atom and averaged over about 0.1 eV, is highest (0.58) at −1.40 eV. Within 1.5 eV of the Fermi level it is lowest (0.24) at +1.10 eV.", "These states are calculated without spin–orbit coupling, which would split Au 5d, Ba 5p, Pt 5d and Sb 5p."]}, "run_times": {"this_property": ["Our DFT code, r²SCAN+rVV10 single point with density of states, 2 runs (10 atoms, 256 k-points, 1,176-point k-mesh for the density of states): 58 s each on 16 vCPUs (AMD EPYC).", "Of these, the runs added for the analysis of the shells (methods run: r²SCAN+rVV10) used 15 vCPU-minutes.", "Of these, the runs added for the analysis of the Fermi level (methods run: r²SCAN+rVV10) used 15 vCPU-minutes.", "A calculation may also rest on runs that weren't added for it."]}}